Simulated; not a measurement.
{"formula": "Sr2MgRh4Sb3", "space_group": "P-4m2", "property": "plasma frequency and Fermi velocity", "method": {"name": "r²SCAN", "program": "The DFT code and BoltzTraP2 26.3.1", "known_error": "In our tests on 28 metals, its plasma frequencies missed the measured ones by 13% in the median and were mostly too high, most of all in the magnets Fe and FeSn, at 1.7 and 2.6 times the measured."}, "notes": ["BoltzTraP2 interpolated the bands from 105 irreducible k-points. The sums over the Fermi surface are at 300 K, without spin–orbit coupling. The plasma frequency is Drude's, unscreened. All electrons are taken to have one mean free path λ, which isn't calculated. Correlations that make electrons heavier are left out."], "values": {"plasma_frequency_eV": 3.22, "rms_fermi_velocity_1e5_m_per_s": 3.68, "resistivity_times_mean_free_path_1e-16_ohm_m2": 19.0, "lowest_plasma_frequency_eV": 2.7, "highest_plasma_frequency_eV": 3.45, "resistivity_times_mean_free_path_along_best_axis_1e-16_ohm_m2": 16.8, "resistivity_times_mean_free_path_along_worst_axis_1e-16_ohm_m2": 25.7}, "structure": {"cell": {"a": 4.412, "c": 11.038}, "sites": [["Sr", "2g", 0, 0.5, 0.2495], ["Mg", "1a", 0, 0, 0], ["Rh", "1c", 0.5, 0.5, 0.5], ["Rh", "1d", 0, 0, 0.5], ["Rh", "2g", 0, 0.5, 0.8673], ["Sb", "1b", 0.5, 0.5, 0], ["Sb", "2g", 0, 0.5, 0.6313]], "relaxed_in": "r²SCAN", "starting_structure": "a calculated one from the Alexandria database"}, "ground_state": {"method": "r²SCAN", "program": "dft", "energy_above_hull_meV_per_atom": 13, "magnetic_order": "none"}, "notes_on_the_results": {"notes": ["The plasma frequency is 3.45 eV in the ab plane and 2.70 along c, with a root mean square of 3.22. On their own k-mesh, these sums have 0.63 states per eV and atom at the Fermi level.", "The resistivity times λ is 16.8 × 10⁻¹⁶ Ω m² in the ab plane and 25.7 along c, with a harmonic mean of 19.0."]}, "run_times": {"this_property": ["r²SCAN single point with band energies (10 atoms, 200 k-points, bands at 50 k-points): 31 s on 4 vCPUs (AMD EPYC).", "r²SCAN single point with band energies, 2 runs (10 atoms, 200 k-points): 14 s (bands at 105 k-points) and 34 s (bands at 320 k-points) on 16 vCPUs (AMD EPYC).", "BoltzTraP2, band interpolation and Boltzmann transport, 2 runs (10 atoms, 8 bands): 3 s (50 irreducible k-points) and 3 s (105 irreducible k-points) on 4 vCPUs (Intel Xeon).", "Together these used 15 vCPU-minutes."]}}